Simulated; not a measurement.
{"property": "migration barrier, by several methods", "host": "In2O3", "host_structure": "bixbyite", "defect": "interstitial Be", "charge": 2, "unpaired_electrons": 0, "definition": "The highest point of the lowest path that was found on which the guest can travel without end in at least one direction, counted from the defect's lowest form (a form is a relaxed local minimum), at a fixed charge and spin. As for diffusion in equilibrium, the path needn't pass through that form, though a guest that starts there has to get out of it first. The guest may take a host atom's site while that atom stays beside it (within 3.3 Å for the lowest form, unless the path has a lower one, and about 4.7 Å on the way, or 0.3 Å more in the larger cell). It leaves out the energy to form the defect, and any trapping at others. That path is r²SCAN's, for travel in all three dimensions. Only this charge was tried. It needn't be the stable one at a given Fermi level.", "in_every_method": "The structures are r²SCAN's, in fixed supercells on the host's r²SCAN lattice, and the other methods' values are at those. A method shares the doubts of those that it builds on. There is no zero-point, thermal or spin–orbit term, and the two functionals have no added dispersion term. The values are for supercells with no spin polarisation, and a state with opposite moments on two parts of the defect can be lower. A charged cell has a uniform background, and no correction, which would nearly cancel in a barrier.", "check_against_measurements": "The only measured barriers of interstitials in oxides were of H, Li and He in TiO₂, SnO₂ and In₂O₃. The methods agreed far better with each other than with those. The search can miss a lower form or path, which no later method would mend, and a measured barrier can include trapping or be along a harder direction.", "methods": [{"method": "r²SCAN", "program": "dft", "how": "Plane-wave PAW DFT, on the host's r²SCAN lattice, with the supercell fixed and all atoms free. Forms were relaxed from many starts and joined by climbing-image elastic bands, in r²SCAN at 420 eV, in 80 sites with one mean-value k-point. The search then went on from its low forms and hops in 320 sites with one mean-value k-point. In all it took 109 relaxations and 70 bands in r²SCAN. r²SCAN's barrier is from single points on the deciding structures, at 520 eV with 2×2×2 k-points. Those runs were made earlier, and aren't among the times below.", "known_error": "It missed 5 measured barriers in oxides by 0.42 eV on average (at worst 1.16 too low).", "barrier_eV": 1.65}, {"method": "HSE06", "program": "dft", "how": "r²SCAN's value, plus the change from r²SCAN to HSE06 in self-consistent single points, in 80 sites at 520 eV with one mean-value k-point.", "known_error": "It missed 5 measured barriers in oxides by 0.44 eV on average (at worst 1.17 too low).", "barrier_eV": 1.83}, {"method": "RPA+ on r²SCAN's orbitals", "program": "dft", "how": "r²SCAN's value, plus the change from r²SCAN to exact exchange with random-phase correlation and a local short-range correction, evaluated once on r²SCAN's orbitals. That is for the whole cell of 80 sites at 500 eV, without the cores' correlation, at the one k-point (½, ½, 0).", "known_error": "It missed 5 measured barriers in oxides by 0.47 eV on average (at worst 1.16 too low). Another k-point moved its change by up to 0.24 eV in a test with a small gap, and by 0.03 or less in four others.", "barrier_eV": 1.67, "each_run_with_its_scf": ["22.9 minutes on 32 vCPUs, with 20 GiB", "18.9 minutes on 32 vCPUs, with 20 GiB"]}, {"method": "RPA+ on HSE06's orbitals", "program": "dft", "how": "HSE06's value, plus the change from HSE06 to exact exchange with random-phase correlation and a local short-range correction, evaluated once on HSE06's orbitals. That is for the whole cell of 80 sites at 500 eV, without the cores' correlation, at the one k-point (½, ½, 0).", "known_error": "It missed 5 measured barriers in oxides by 0.47 eV on average (at worst 1.16 too low). Other k-points moved its change by up to 0.05 eV in five hops in Si and Ge.", "barrier_eV": 1.72, "each_run_with_its_scf": ["26.6 minutes on 32 vCPUs, with 29 GiB", "24.9 minutes on 32 vCPUs, with 29 GiB"]}, {"method": "CCSD(T) embedded in RPA+", "program": "dft", "how": "The value in RPA+ on HSE06's orbitals, plus the change when coupled cluster with singles, doubles and perturbative triples replaces it for 50 electrons on and around 1 Be, 5 O and 1 In, in the same cell and at the same k-point. It keeps about 8 to 11 virtual natural orbitals for each occupied one, with an MP2 correction for more. The rest of the crystal stays in RPA+.", "known_error": "It missed 5 measured barriers in oxides by 0.46 eV on average (at worst 1.13 too low). A larger region or more virtual orbitals moved it by up to 0.03 eV in five simple closed-shell hops.", "barrier_eV": 1.76, "each_run_with_its_scf_and_rpa": ["52.5 minutes on 32 vCPUs, with 38 GiB", "54.0 minutes on 32 vCPUs, with 38 GiB"]}], "warnings_in_those_runs": {"correlation_precision": "With these settings, the correlated method runs partly below double precision."}, "structures": {"about": "r²SCAN's places in the smaller cell, in Å, of the atoms near the change, at the minimum and then at the saddle, where like atoms are paired by nearness. The saddle needn't lie beside the minimum, so the arrows needn't show a single hop, and an atom's periodic image may be nearer to the guest than the place that is shown. A star marks CCSD(T)'s region.", "unit_cell_ang": [[10.157, 0.0, 0.0], [0.0, 10.157, 0.0], [0.0, 0.0, 10.157]], "supercell_ang": [[0.0, 10.157, 0.0], [10.157, 0.0, 0.0], [0.0, 0.0, -10.157]], "atoms": ["Be* 0.00 0.00 0.00 → -1.23 0.72 0.38", "O* -0.92 1.04 -0.96 → -1.17 1.22 -1.08", "O* -1.01 -0.89 0.91 → -1.18 -0.76 0.86", "O* 1.01 0.89 0.91 → 0.94 0.99 0.91", "O* 0.92 -1.05 -0.96 → 1.18 -1.40 -1.38", "O* -3.53 1.32 0.98 → -3.15 1.23 0.82", "In* -2.67 -0.08 -0.47 → -2.98 -0.34 -0.79", "In 0.00 0.00 2.64 → 0.05 -0.03 2.60", "In 0.00 0.00 -2.65 → 0.01 0.00 -2.59", "In 0.39 2.66 -0.46 → 0.41 2.67 -0.48", "In 2.67 0.08 -0.47 → 2.52 0.02 -0.42", "In -0.39 -2.66 -0.46 → -0.33 -2.56 -0.46", "O 1.60 1.40 -1.86 → 1.56 1.38 -1.83", "O -1.61 -1.41 -1.85 → -1.59 -1.41 -1.90", "O -1.58 1.34 3.30 → -1.55 1.34 3.28", "O -1.20 3.67 0.52 → -1.17 3.70 0.52", "In -2.54 2.86 2.11 → -2.52 2.89 2.12"]}, "run_times": ["r²SCAN single point, in the DFT code, 2 runs (81 atoms): 10 to 12 s each on 16 vCPUs (AMD EPYC).", "HSE06 single point, in the DFT code, 2 runs (81 atoms): 51 to 54 s each on 16 vCPUs (AMD EPYC).", "RPA+ single point on r²SCAN's orbitals, in the DFT code, 2 runs (81 atoms): 1,135 to 1,374 s each on 32 vCPUs (AMD EPYC).", "RPA+ single point on HSE06's orbitals, in the DFT code, 2 runs (81 atoms): 1,492 to 1,595 s each on 32 vCPUs (AMD EPYC).", "CCSD(T) within RPA+ single point on HSE06's orbitals, in the DFT code, 2 runs (81 atoms): 3,148 to 3,243 s each on 32 vCPUs (AMD EPYC)."]}